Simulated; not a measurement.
{"formula": "BaLaNiNbO6", "space_group": "P1", "property": "magnetic ground state among collinear orders", "method": {"name": "r²SCAN+U (U = 2.4 eV on Ni)", "program": "dft", "known_error": "On oxides and halides with a U in our tests, it told rightly whether a magnet has a net moment or is an antiferromagnet in 158 of 184, missed measured ordered moments by 0.3 μB on average, and gave an order to 10 of 11 that really have none. Its competing phases and elements may have used one too. Put on one zero, their energies agreed within 0.13 meV per atom in nine of ten, but about one magnetic run in fifty ended in another state."}, "notes": ["The moments are spins alone, and a site's is that within a sphere whose radius is about 0.4 of its atom's shortest bond.", "A label such as O1 counts that element's sites, in the structure's order.", "In our tests on oxides of divalent Mn or Ni, the gap in r²SCAN with a U was mostly too narrow, by up to 1.8 eV."], "caution": "Some of these results are doubtful; see the notes after them.", "values": {"magnetic_order": "antiferromagnetic", "kind_of_order_is_decided_in_this_method": true, "net_moment_μB_per_formula_unit": 0.0, "site_moments_μB": {"Ni": [1.71, -1.71], "O1": [0.03, -0.03], "O2": [0.03, -0.03], "O3": [0.03, -0.03], "O4": [0.03, -0.03], "O5": [0.03, -0.03]}, "list_of_orders": [{"order": "the ground state's order (spins opposed in half of the Ni–Ni pairs at 5.67 Å and half at 5.70 Å)", "energy_meV_per_magnetic_atom": -7.2}, {"order": "spins opposed in all of the Ni–Ni pairs at 5.67 Å and half at 5.70 Å", "energy_meV_per_magnetic_atom": -1.2}, {"order": "spins opposed in none of the Ni–Ni pairs at 5.67 Å and all at 5.70 Å", "energy_meV_per_magnetic_atom": -0.5}, {"order": "parallel spins", "energy_meV_per_magnetic_atom": 0}]}, "structure": {"cell": {"a": 5.667, "b": 5.668, "c": 5.694, "alpha": 119.7, "beta": 119.65, "gamma": 90.23}, "sites": [["Ba", "1a", 0, 0, 0], ["La", "1a", 0.4906, 0.5101, 0.9978], ["Ni", "1a", 0.7501, 0.2487, 0.4991], ["Nb", "1a", 0.2512, 0.7495, 0.4993], ["O", "1a", 0.0402, 0.5143, 0.0107], ["O", "1a", 0.066, 0.0486, 0.5304], ["O", "1a", 0.4665, 0.4753, 0.5333], ["O", "1a", 0.4795, 0.9612, 0.9874], ["O", "1a", 0.5354, 0.9542, 0.503], ["O", "1a", 0.9249, 0.5177, 0.4293]], "relaxed_in": "r²SCAN+U (U = 2.4 eV on Ni)", "starting_structure": "a calculated one from the Alexandria database"}, "ground_state": {"method": "r²SCAN+U", "program": "dft", "energy_above_hull_meV_per_atom": 30}, "notes_on_the_results": {"notes": ["By their coarse meshes of k-points, the list's energies can be several meV off.", "Spins are opposed in half of the Ni–Ni pairs at 5.67 Å and in half at 5.70 Å. The spins form alternating (0 1 −1) layers, 4.6 Å apart.", "This is the lowest state found from nine collinear starts. The list's distances and energies, per Ni, are from rougher runs with fewer k-points, on the structure relaxed from parallel spins. With the full k-points, and relaxed only where that promised a gain, this state lies 7.2 meV per Ni below parallel spins. Relaxing this order promised next to no gain, so its structure is the one to which the parallel start relaxed. The list leaves out the state without moments, which lies at +2440."]}}